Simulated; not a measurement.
{"formula": "K4Nb2S11", "space_group": "Pca2_1", "property": "relaxed structure and ground state", "method": {"name": "revPBE+D3", "program": "dft", "in_general": "The crystal is relaxed with density functional theory in a plane-wave PAW code, using revPBE+D3, with spin. That is revPBE, a GGA functional, with the D3(BJ) correction for dispersion forces. DFT starts from a learned potential's guess (PET-MAD or PET-OMat) where that lies near the starting structure, and from the starting structure too where the guess goes far. A few collinear magnetic orders are tried wherever a moment survives, and the relaxation keeps the starting symmetry unless such an order lowers it. All this is at 0 K, for perfectly ordered crystals, without zero-point energy, spin–orbit coupling or a Hubbard U."}, "structure": {"cell": {"a": 13.003, "b": 7.374, "c": 17.674}, "sites": [["K", "4a", 0.0366, 0.209, 0], ["K", "4a", 0.0832, 0.1858, 0.2986], ["K", "4a", 0.2121, 0.8029, 0.151], ["K", "4a", 0.2244, 0.6476, 0.8985], ["Nb", "4a", 0.0642, 0.2582, 0.7453], ["Nb", "4a", 0.1231, 0.2057, 0.5571], ["S", "4a", 0.0197, 0.4725, 0.6416], ["S", "4a", 0.0235, 0.0196, 0.6499], ["S", "4a", 0.0473, 0.7593, 1.0031], ["S", "4a", 0.0621, 0.4064, 0.4507], ["S", "4a", 0.0837, 0.7444, 0.3101], ["S", "4a", 0.1039, 0.5825, 0.7307], ["S", "4a", 0.1643, 0.0081, 0.7997], ["S", "4a", 0.185, 0.2532, 0.8554], ["S", "4a", 0.1938, 0.9768, 0.4919], ["S", "4a", 0.233, 0.4178, 0.0742], ["S", "4a", 0.249, 0.2351, 0.6629]], "relaxed_in": "revPBE+D3", "starting_structure": "a measured one from the Crystallography Open Database", "before_relaxation": {"space_group": "Pca2_1", "cell": {"a": 13.107, "b": 7.471, "c": 17.966}, "sites": [["K", "4a", 0.0452, 0.2098, 0], ["K", "4a", 0.0868, 0.179, 0.2975], ["K", "4a", 0.2196, 0.805, 0.1467], ["K", "4a", 0.2297, 0.6535, 0.8939], ["Nb", "4a", 0.0589, 0.259, 0.7413], ["Nb", "4a", 0.1165, 0.2082, 0.5527], ["S", "4a", 0.0139, 0.4718, 0.6401], ["S", "4a", 0.019, 0.0261, 0.6455], ["S", "4a", 0.0513, 0.7569, 0.9962], ["S", "4a", 0.0571, 0.4064, 0.4484], ["S", "4a", 0.084, 0.744, 0.3036], ["S", "4a", 0.0963, 0.5806, 0.7279], ["S", "4a", 0.1587, 0.0143, 0.7973], ["S", "4a", 0.179, 0.2597, 0.8488], ["S", "4a", 0.1853, 0.9848, 0.4884], ["S", "4a", 0.2408, 0.4174, 0.0695], ["S", "4a", 0.2427, 0.2385, 0.656]]}}, "values": {"volume_Å3_per_atom": 24.92, "density_g_per_cm3": 2.72, "formation_energy_eV_per_atom": -0.965, "band_gap_eV": 1.41, "least_direct_gap_eV": 1.41, "magnetic_order": "none"}, "measured": ["Measured at 293 K: a = 13.107 Å, b = 7.471 Å and c = 17.966 Å (European Journal of Solid State and Inorganic Chemistry 33, 527, 1996; COD 4030817). The relaxed volume is 3.7% smaller. In the measured cell, the relaxed fractional coordinates put every atom within 0.14 Å of its measured place."], "notes_on_the_results": {"notes": ["Relaxed K₄Nb₂S₁₁: space group Pca2_1, 68 atoms in the primitive cell, 24.92 Å³ per atom, 2.72 g/cm³", "Neighbours: K1 has 11 S at 3.22 to 4.06 Å and 1 Nb at 3.83 Å [1 more S at 4.18 Å]. K2 has 8 S at 3.15 to 3.54 Å [3 more S at 3.98 to 4.01 Å]. K3 has 10 S at 3.16 to 3.79 Å [2 more S at 4.22 to 4.26 Å]. K4 has 8 S at 3.03 to 3.54 Å [1 more S at 3.86 Å]. Nb1 has 7 S (6 at 2.24 to 2.50 and 1 at 2.81 Å) [distorted NbS₇ pentagonal bipyramid]. Nb2 has 7 S at 2.24 to 2.81 Å [distorted NbS₇ pentagonal bipyramid]. S1 and S11 have 1 S at 2.08 Å, 2 Nb (1 at 2.49 and 1 at 2.81 Å) and 2 K at 3.23 to 3.64 Å. S2 has 2 Nb at 2.49 and 2.50 Å (87° apart) and 4 K (3 at 3.24 to 3.34 and 1 at 3.79 Å). S3, S4, S6, S8 and S10 have 1 S at 2.08 to 2.09 Å, 1 Nb at 2.43 to 2.52 Å (S–S–Nb 63 to 67°) and 3 K at 3.05 to 3.54 Å. S5 has 1 Nb at 2.24 Å and 4 K (3 at 3.03 to 3.30 and 1 at 3.72 Å). S7 has 1 S at 2.08 Å, 1 Nb at 2.45 Å (S–S–Nb 66°) and 4 K at 3.28 to 3.54 Å. S9 has 1 Nb at 2.24 Å and 5 K (3 at 3.12 to 3.32 and 2 at 3.90 to 4.01 Å). The shortest Nb–Nb distance is 3.43 Å.", "Formation energy: −0.965 eV per atom, from bcc K (space group Im-3m), bcc Nb (space group Im-3m) and orthorhombic S₈ (space group Fddd).", "Magnetism: no moments survive from a start with parallel spins.", "Band gap (revPBE+D3): 1.41 eV, direct, at the zone-boundary point k = (0, 0.5, 0). The conduction bands are as low at a point near k = (0.22, 0.5, 0), to within 0.01 eV. Here k is in the reciprocal axes of the conventional cell."]}, "run_times": {"this_calculation": ["The learned potential PET-MAD, first guess at the structure, which DFT may not use (68 atoms): 13 s on 4 vCPUs (Intel Xeon).", "revPBE+D3 single point, 2 runs (68 atoms): 34 s (6 k-points, spin-polarised) and 80 s (45 k-points) on 16 vCPUs.", "revPBE+D3 relaxation (68 atoms, 6 k-points, 8 steps): 37 s on 16 vCPUs (AMD EPYC).", "revPBE+D3 single point with band energies, 2 runs (68 atoms, 8 k-points): 62 s (bands at 26 k-points) and 1.9 min (bands at 29 k-points) on 16 vCPUs.", "s-dftd3, D3 dispersion energies at several volumes (68 atoms): 1 s on 4 vCPUs (Intel Xeon).", "Together these used 88 vCPU-minutes."]}}